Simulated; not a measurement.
{"formula": "Cu6MnO8", "space_group": "Fm-3m", "property": "magnetic moments under pressure", "method": {"name": "r²SCAN+U (U = 1.7 eV on Mn), from cells of slightly less and more volume with the shape and atoms relaxed, at 0 K", "program": "dft", "known_error": "In our tests of r²SCAN on three strongly magnetic metals, the net moment's fall with pressure was within 12% of the measured one in two of them, but three times too small in YFe₂, and in 29 crystals whose d ln m/d ln V was 1 or more, another meta-GGA found no magnetic order in half, and typically differed by a factor of two in the rest."}, "notes": ["The remaining notes are on the crystal's structure and ground state.", "r²SCAN binds monovalent Cu in oxides too weakly against divalent Cu and the metal, by about 0.1 eV for each Cu atom in our test against measurement. So it makes Cu₂O unstable against CuO and Cu, though the real one is stable.", "r²SCAN+U can choose the wrong magnetic order, or give one to a crystal that really has none."], "caution": "The crystal's structure or ground state is in some doubt; see the notes after the results.", "values": {"log_moment_slope_with_log_volume": 0.61, "hydrostatic_bulk_modulus_GPa": 150}, "structure": {"cell": {"a": 9.049}, "sites": [["Cu", "24d", 0, 0.25, 0.25], ["Mn", "4a", 0, 0, 0], ["O", "32f", 0.1408, 0.1408, 0.1408]], "relaxed_in": "r²SCAN+U (U = 1.7 eV on Mn)", "starting_structure": "a calculated one from the Materials Project"}, "ground_state": {"method": "r²SCAN+U", "program": "dft", "energy_above_hull_meV_per_atom": 79, "magnetic_order": "ferrimagnetic"}, "notes_on_the_results": {"notes": ["With 2% less and more volume (steps of 0.02 in ln V), and the shape and atoms relaxed, in the same magnetic order, the pressure changes by +3.13 and −2.85 GPa, which is a bulk modulus of 150 GPa.", "The integral of the spin density's size, which is 0.51 μB per atom, changes by −1.22% when squeezed and by +1.20% when stretched, so d ln m/d ln V is 0.61. The net moment changes by +0.021 and −0.022 μB per formula unit.", "The remaining notes are on the crystal's structure and ground state.", "In its magnetic order, a distortion strains the crystal by up to 1.0% and shifts atoms by up to 0.02 Å, which is averaged out in the structure that is given.", "The crystal comes out as a metal with its U, which suits insulators: a U favours moments, and an order of charges or orbitals that would open a gap can be missed."]}, "run_times": {"this_property": ["r²SCAN+U relaxation in a fixed cell, 6 runs (15 atoms, 8×8×8 k-mesh, spin-polarised): from 63 s (2 steps) to 1.7 min (3 steps) on 16 vCPUs (Intel Xeon), summing to 8.1 min."]}}